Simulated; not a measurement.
{"formula": "MnTa4C2S4", "space_group": "P2/m", "property": "magnetic moments under pressure", "method": {"name": "r²SCAN, from cells of slightly less and more volume with the shape and atoms relaxed, at 0 K", "program": "dft", "known_error": "In our tests of r²SCAN on three strongly magnetic metals, the net moment's fall with pressure was within 12% of the measured one in two of them, but three times too small in YFe₂, and in 29 crystals whose d ln m/d ln V was 1 or more, another meta-GGA found no magnetic order in half, and typically differed by a factor of two in the rest."}, "notes": ["The values leave out spin–orbit coupling.", "The remaining notes are on the crystal's structure and ground state.", "r²SCAN can give a metal moments that are too large, or that the real one lacks, and can choose the wrong order."], "structure": {"cell": {"a": 5.766, "b": 3.34, "c": 8.961, "beta": 101.84}, "sites": [["Mn", "1a", 0, 0, 0], ["Ta", "2m", 0.1201, 0, 0.3739], ["Ta", "2n", 0.3678, 0.5, 0.6267], ["C", "1f", 0, 0.5, 0.5], ["C", "1g", 0.5, 0, 0.5], ["S", "2m", 0.2714, 0, 0.8158], ["S", "2n", 0.2342, 0.5, 0.1833]], "relaxed_in": "r²SCAN", "starting_structure": "a calculated one, made by putting other elements into a structure from the Materials Project or the Crystallography Open Database and relaxing it with the learned potential PET-OMat"}, "values": {"log_moment_slope_with_log_volume": 0.32, "hydrostatic_bulk_modulus_GPa": 121}, "ground_state": {"method": "r²SCAN", "program": "dft", "energy_above_hull_meV_per_atom": 23, "magnetic_order": "antiferromagnetic"}, "notes_on_the_results": {"notes": ["With 2% less and more volume (steps of 0.02 in ln V), and the shape and atoms relaxed, in the same magnetic order, the pressure changes by +2.52 and −2.31 GPa, which is a bulk modulus of 121 GPa. Each 1% of volume changes a by 0.25%, b by 0.27% and c by 0.46%, and the angles too.", "The integral of the spin density's size, which is 0.43 μB per atom, changes by −0.68% when squeezed and by +0.60% when stretched, so d ln m/d ln V is 0.32."]}, "run_times": {"this_property": ["r²SCAN relaxation in a fixed cell, 7 runs (22 atoms, 270 k-points, spin-polarised): from 50 s (2 steps) to 2.1 min (4 steps) on 16 vCPUs (AMD EPYC), summing to 11 min."]}}